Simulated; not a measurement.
{"formula": "NiTeSe", "space_group": "Cm", "property": "one free layer's structure and bands, and the energy to peel it off the crystal", "method": {"name": "r²SCAN+rVV10", "program": "dft", "known_error": "In our tests its exfoliation energies lay within the wide scatter of measurements for three crystals and 35% under the one measurement for a fourth, and of gapless layers only graphene has been compared, whose work function it put 0.3 eV too low."}, "notes": ["Energies are for each Å² that the layer has in the crystal.", "The layer is polar, so its work functions are for its lower face and then its upper one, by the heights in its structure.", "The layer's values leave out spin–orbit coupling.", "The shortest contact between the crystal's layers is Se–Se.", "The layer was relaxed with about 14 Å of vacuum between its images, keeping its symmetry, and wasn't tested for distortions or unstable vibrations. Its cell is converged to about 0.3% by its stress, with any steps made between relaxations in fixed cells.", "The space group and the ground state are the bulk crystal's, as are the sizes of the errors in the later notes, though their warnings about the method hold for the layer too."], "caution": "The crystal's structure or ground state is in some doubt; see the notes after the results.", "values": {"exfoliation_energy_meV_per_Å2": 32.9, "exfoliation_energy_meV_per_atom": 128, "layer_band_gap_eV": 0.0, "layer_states_at_fermi_level_per_eV_per_atom": 0.57, "layer_work_function_eV": [4.48, 5.35], "layer_step_in_vacuum_level_eV": 0.87, "layer_magnetic_order": "none", "layer_thickness_between_outermost_nuclei_Å": 2.63, "layer_strain_when_freed_percent": {"least": -1.9, "greatest": -1.3}, "layer_spacing_in_the_crystal_Å": 5.42, "shortest_contact_between_layers_Å": 3.14}, "structure": {"free_layer": {"layer_group_in_its_standard_setting": "p3m1", "cell": {"a": 3.607, "b": 3.607, "gamma": 120.0}, "columns": ["element", "x", "y", "height_Å"], "atoms": [["Ni", 0.3333, 0.6667, 0.097], ["Te", 0.0, 0.0, -1.314], ["Se", 0.6667, 0.3333, 1.314]], "relaxed_in": "r²SCAN+rVV10"}, "bulk_crystal": {"cell": {"a": 6.33, "b": 3.679, "c": 10.841, "beta": 92.16}, "sites": [["Ni", "2a", 0, 0, 0], ["Ni", "2a", 0.3068, 0, 0.4584], ["Te", "2a", 0.3268, 0, 0.8737], ["Te", "2a", 0.651, 0, 0.5854], ["Se", "2a", 0.6729, 0, 0.109], ["Se", "2a", 0.9632, 0, 0.35]], "relaxed_in": "r²SCAN+rVV10", "starting_structure": "a calculated one from the Alexandria database"}}, "ground_state": {"method": "r²SCAN+rVV10", "program": "dft", "energy_above_hull_meV_per_atom": 32, "magnetic_order": "none"}, "notes_on_the_results": {"notes": ["The remaining notes are on the crystal's structure and ground state.", "The crystal's relaxation moved far from the starting structure.", "Another structure of this formula, one from the Materials Project in space group P3m1, lies 25 meV per atom below the crystal."]}, "run_times": {"this_property": ["r²SCAN+rVV10 single point, 4 runs (6 atoms, 1,350 k-points): 21 to 36 s each on 16 vCPUs (AMD EPYC), summing to 2.1 min.", "r²SCAN+rVV10 single point, 7 runs (3 atoms, 225 k-points, cell with vacuum): from 9 s to 31 s (spin-polarised) on 4 vCPUs (AMD EPYC), summing to 2.7 min.", "r²SCAN+rVV10 relaxation in a fixed cell, 10 runs (3 atoms, 225 k-points, cell with vacuum): from 8 s (5 steps) to 13 s (4 steps) on 16 vCPUs (AMD EPYC), summing to 1.7 min.", "r²SCAN+rVV10 single point with band energies (3 atoms, 225 k-points, bands at 138 k-points, cell with vacuum): 16 s on 4 vCPUs (AMD EPYC).", "Together these used 73 vCPU-minutes."]}}